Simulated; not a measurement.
{"formula": "C18H48Si4Sn", "space_group": "R3", "property": "band gap", "method": {"name": "HSE06, without phonons or spin–orbit coupling, but for the values that name the coupling", "program": "dft", "known_error": "In our tests on crystals of molecules or rare-gas atoms, HSE06's gap was 2 to 4.6 eV narrower than our G₀W₀'s and 3.8 narrower than one measured band gap, though 0.3 above one edge of absorption."}, "notes": ["HSE06's band edges were sought on its k-mesh, at points where the ground state's bands lie at or near their edges, and where its own levels pointed to a narrower gap. So a place that symmetry doesn't fix is usually taken from those bands, and is only rough.", "The change that spin–orbit coupling makes to the gap is from HSE06 made self-consistent with it.", "Coordinates of k are in the reciprocal axes of the conventional cell."], "structure": {"cell": {"a": 14.391, "c": 10.905}, "sites": [["Sn", "3a", 0, 0, 0], ["Si", "3a", 0, 0, 0.2364], ["Si", "9b", 0.1868, 0.0629, 0.9066], ["C", "9b", 0.0098, 0.2636, 0.9716], ["C", "9b", 0.0742, 0.8524, 0.2562], ["C", "9b", 0.1224, 0.7326, 0.5996], ["C", "9b", 0.1368, 0.113, 0.2875], ["C", "9b", 0.1651, 0.1098, 0.4221], ["C", "9b", 0.1714, 0.0375, 0.7366], ["H", "9b", 0.006, 0.8927, 0.4842], ["H", "9b", -0.0063, 0.2648, 0.0693], ["H", "9b", 0.0225, 0.5721, 0.2249], ["H", "9b", 0.0483, 0.1826, 0.7165], ["H", "9b", 0.0196, 0.3366, 0.591], ["H", "9b", 0.0326, 0.4626, 0.6266], ["H", "9b", 0.0604, 0.7726, 0.2804], ["H", "9b", 0.0764, 0.6529, 0.5583], ["H", "9b", 0.0938, 0.8652, 0.1585], ["H", "9b", 0.0889, 0.2342, 0.3066], ["H", "9b", 0.1027, 0.7246, 0.6973], ["H", "9b", 0.1219, 0.0667, 0.695], ["H", "9b", 0.1617, 0.4169, 0.3582], ["H", "9b", 0.1681, 0.0373, 0.4446], ["H", "9b", 0.1549, 0.7324, 0.1103], ["H", "9b", 0.1951, 0.1039, 0.2311]], "relaxed_in": "r²SCAN+rVV10", "starting_structure": "a measured one from the Crystallography Open Database"}, "values": {"band_gap_eV": 5.38, "gap_type": "indirect", "valence_top_at": "near k = (1, 0, 0.11)", "conduction_bottom_at": "Γ", "least_direct_gap_eV": 5.44, "least_direct_gap_at": "Γ", "band_gap_with_spin_orbit_eV": 5.3, "least_direct_gap_with_spin_orbit_eV": 5.36}, "ground_state": {"method": "r²SCAN+rVV10", "program": "dft", "energy_above_hull_meV_per_atom": 69, "band_gap_eV": 4.63, "band_gap_with_spin_orbit_eV": 4.56, "magnetic_order": "none"}, "run_times": {"this_property": ["HSE06 single point with band energies (71 atoms, 2×2×2 k-mesh, bands at 1 k-point): 31 s on 16 vCPUs (Intel Xeon).", "HSE06+SOC single point with band energies (71 atoms, 2×2×2 k-mesh, bands at 1 k-point): 2.2 min on 32 vCPUs (Intel Xeon).", "Together these used 79 vCPU-minutes."]}}